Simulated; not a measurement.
{"formula": "SeS", "space_group": "C2", "property": "refractive index and optical absorption", "method": {"name": "r²SCAN+rVV10 by independent particles, moved to HSE06's gap, without excitons, local fields, phonons or spin–orbit coupling", "program": "dft", "known_error": "In our tests on 54 crystals with direct gaps over 1.2 eV, it missed the refractive index measured below the gap by 3% on average, while Abbe numbers were about a quarter too high, and absorption near the edge was often only half the measured."}, "notes": ["Local fields would lower the index and the absorption most for light polarised perpendicular to its chains.", "The onsets share the error of HSE06's gap. In our tests on 150 semiconductors to which it gave 1 to 4 eV, HSE06 missed the measured gap by 0.3 eV on average, and was up to about 1 eV too narrow in ionic ones.", "The remaining notes are on the crystal's structure and ground state.", "The gap in r²SCAN+rVV10 is typically 20 to 30% too narrow, by our tests."], "caution": "The crystal's structure or ground state is in some doubt; see the notes after the results.", "values": {"refractive_index_at_long_wavelengths": 2.57, "electronic_permittivity": 6.61, "refractive_index_at_589_nm": 2.92, "refractive_index_at_589_nm_by_polarisation": {"at 14° from a": 2.53, "along b": 2.76, "at 14° from c": 3.39}, "birefringence_at_long_wavelengths": 0.507, "birefringence_at_589_nm": 0.864, "abbe_number": null, "onset_of_direct_absorption_at_1_per_μm_eV": 2.47, "onset_above_band_gap_eV": 0.27, "onset_of_direct_absorption_at_10_per_μm_eV": 2.5, "direct_absorption_at_589_nm_per_μm": 0, "efficiency_of_an_ideal_solar_cell_0.5_μm_thick_by_direct_absorption_percent": 11.4}, "structure": {"cell": {"a": 8.058, "b": 5.38, "c": 5.014, "beta": 89.93}, "sites": [["Se", "4c", 0.1086, 0, 0.1683], ["S", "4c", 0.0966, 0.3586, 0.3542]], "relaxed_in": "r²SCAN+rVV10", "starting_structure": "a calculated one from the Alexandria database"}, "ground_state": {"method": "r²SCAN+rVV10", "program": "dft", "energy_above_hull_meV_per_atom": 56, "magnetic_order": "none"}, "notes_on_the_results": {"notes": ["Every transition is moved up by 0.69 eV, which makes the least direct gap 2.47 eV, as in HSE06. The band gap in HSE06 is 2.20 eV, and without phonons nothing is absorbed between the two.", "The transition across r²SCAN+rVV10's least direct gap, at Γ, is allowed: its Kane energy 2|p|²/m is 1.9 eV, as a mean over polarisations.", "The polarisations' onsets lie close together: their spread, from where one reaches 1 per μm to where all do, is 0.03 eV.", "Up to 9 eV, the mean ε₂, smoothed, has peaks of 7.5 at 3.8 eV and 8.9 at 4.6 eV.", "The mean index rises by 0.5638 from 656 to 486 nm, for an Abbe number of 3.4, which doesn't count, since the crystal absorbs at or near those wavelengths.", "Sunlight (AM1.5G) offers 10.7 mA/cm² above the band gap of 2.20 eV, of which a film 500 nm thick on a mirror, with no reflection at its front, absorbs 6.6. With only the radiative loss of a perfect absorber with that gap, a film's efficiency would be 11.4%.", "The remaining notes are on the crystal's structure and ground state.", "The crystal's relaxation moved far from the starting structure.", "Another structure of this formula, one built by analogy with a form of TeSe, in space group P1, lies 14 meV per atom below the crystal."]}, "run_times": {"this_property": ["HSE06 single point with band energies (4 atoms, 90 k-points, bands at 5 k-points): 29 s on 16 vCPUs (AMD EPYC).", "r²SCAN+rVV10 single point with independent-particle optics, 2 runs (4 atoms, 144 k-points): 9 s (1 k-point for the optics, 8 empty bands) and 79 s (21 empty bands) on 4 vCPUs (AMD EPYC).", "Together these used 14 vCPU-minutes."]}}